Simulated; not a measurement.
{"material": "amorphous Hf₃₇Zr₃₃Al₃₀ oxynitride with 15% N", "family": "amorphous high-κ oxides", "design": {"base": "Zr", "second": "Hf", "second_percent": 37, "third": "Al", "third_percent": 30, "fourth": null, "fourth_percent": 0, "nitrogen": 15}, "nominal_atomic_percent": {"Al": 11.03, "Hf": 13.6, "N": 9.49, "O": 53.76, "Zr": 12.13}, "method": "One cell of this glass, which learned potentials quenched from the melt and DFT then relaxed. One cell's values scatter about the glass's. Springs kept the hot anions from pairing. So fast a quench leaves more disorder than a real glass has, and the composition may really crystallise or unmix. VASP then calculated the cells in r²SCAN+rVV10 at one k-point, without spin. A cell counts as relaxed if no force is over 0.15 eV/Å. A learned potential proposes how the ions follow a strain or a field, and directions in which it slides are pinned. That can leave one cell's modulus a fifth too high. The moduli are Voigt's averages, an upper bound. Neighbours are counted within 1.32 times the cation's usual distance to its three nearest anions, and their means are over the cations. The mean bond length averages each kind of bond's median. The formation energy is from the elements' crystals and molecules, whose runs had their own cutoff and k-meshes, with no correction. The electrons' responses are plain r²SCAN's. The spectrum is of independent electrons on a finer mesh, with the empty bands raised by HSE06's shift. Tauc's line is fitted where α is 30,000 to 200,000 per cm, and no gap is given where it ends well below the cells' lowest transitions. The index is at 633 nm, from ε∞ in a finite field, with that spectrum's dispersion.", "check_against_measurements": {"summary": "Against measurements on dense films and bulk glasses of oxides and oxynitrides, this method's mean error, and its root-mean-square error in a change, were: density 1% low and 5% (45 cases); Young's modulus 18% low and 21% (29 cases); index 1% high and 3% (34 cases); dielectric constant κ 3% low and 37% (76 cases); Tauc gap 13% low and 23% (31 cases, and 1 with no value). Over amorphous materials of all sorts, they were 1% high and 2% for 50 bond lengths, and 1% high and 13% for 53 coordination numbers. No formation energy or thermal conductivity was compared.", "properties": {"density": {"bar": "met", "least_change_taken_as_resolved": "12%"}, "Young's modulus": {"bar": "missed, with an error in a change of 21% (23% among films), against a bar of 11% and 64% for predicting no change", "least_change_taken_as_resolved": "26%"}, "refractive index": {"bar": "missed, with an error in a change of 4.1% among films, against a bar of 3.5% and 19% for predicting no change", "least_change_taken_as_resolved": "7%"}, "dielectric constant κ": {"bar": "missed, with an error in a change of 37% (45% among films), against a bar of 15% and 90% for predicting no change", "least_change_taken_as_resolved": "57%"}, "Tauc gap": {"bar": "missed, with an error in a change of 23%, against a bar of 9% and 39% for predicting no change", "least_change_taken_as_resolved": "26%"}, "mean bond length": {"bar": "missed, with an error in a change of 2.7% among films, against a bar of 2% and 22% for predicting no change", "least_change_taken_as_resolved": "4%"}, "mean coordination number": {"bar": "missed, with an error in a change of 13% (15% among films), against a bar of 10% and 69% for predicting no change", "least_change_taken_as_resolved": "17%"}}}, "known_limit": "In the comparison with measurements, five of nine films with much La or Zr had a calculated κ of 1.6 to 1.8 times the measured one, though two of LaLuO₃ had a third too little. So a rise in κ that comes from adding either may not be real.", "atoms_in_the_cell": {"Al": 11, "Hf": 13, "N": 9, "O": 53, "Zr": 12}, "density_g_per_cm3": 6.626, "youngs_modulus_gpa": 141.57, "mean_coordination": 5.861, "mean_bond_length_angstrom": 2.065, "formation_energy_ev_per_atom": -3.23, "bulk_modulus_gpa": 108.58, "shear_modulus_gpa": 55.185, "failures": [], "structure_from_the_learned_potential": {"cubic_cell_side_angstrom": 10.553, "positions_angstrom": {"Al": [[7.072, 8.622, 4.516], [5.216, 3.171, 7.023], [2.459, 3.915, 8.431], [8.97, 4.752, 6.542], [8.12, 5.736, 4.125], [8.528, 6.435, 1.147], [2.393, 1.595, 6.726], [8.973, 0.163, 10.347], [7.707, 3.024, 9.062], [6.596, 3.062, 4.642], [8.535, 9.397, 1.917]], "Hf": [[1.188, 9.389, 8.226], [9.312, 1.686, 2.717], [6.1, 0.598, 2.182], [6.677, 3.765, 1.784], [9.041, 7.713, 7.141], [10.159, 10.27, 5.329], [2.706, 0.642, 3.774], [3.861, 8.626, 1.795], [3.422, 6.781, 8.082], [3.619, 2.877, 1.721], [5.857, 5.319, 9.682], [4.412, 0.71, 9.879], [0.374, 6.2, 9.299]], "N": [[2.343, 4.507, 2.004], [8.45, 9.07, 5.648], [5.47, 6.922, 8.34], [7.325, 2.248, 3.124], [1.735, 1.978, 2.382], [5.137, 9.969, 0.7], [5.847, 8.941, 5.884], [0.919, 0.354, 6.901], [4.14, 6.766, 2.664]], "O": [[5.356, 3.947, 3.483], [4.428, 1.467, 3.004], [7.786, 4.293, 5.13], [9.977, 3.699, 2.769], [7.531, 4.013, 10.517], [2.963, 2.131, 10.546], [5.0, 4.644, 0.923], [6.788, 6.861, 4.428], [4.594, 7.457, 0.131], [0.409, 8.259, 6.488], [0.903, 7.119, 3.908], [5.6, 10.404, 8.547], [2.105, 7.11, 9.568], [8.201, 1.342, 9.188], [2.11, 5.426, 7.389], [10.312, 9.909, 1.02], [8.086, 0.643, 1.356], [3.793, 5.001, 9.295], [7.201, 6.685, 10.536], [9.186, 7.737, 2.151], [10.494, 4.249, 5.637], [5.174, 4.674, 6.06], [6.97, 9.402, 2.937], [1.293, 2.722, 7.76], [10.27, 1.687, 4.504], [1.306, 4.396, 9.786], [4.106, 9.513, 3.622], [2.301, 10.034, 1.912], [1.356, 9.736, 4.281], [10.219, 2.072, 0.689], [2.027, 7.636, 1.429], [7.973, 9.199, 0.133], [3.897, 6.879, 5.805], [9.974, 5.649, 0.465], [8.901, 3.496, 7.857], [10.21, 8.1, 8.909], [6.138, 3.618, 8.472], [9.307, 6.378, 5.258], [6.128, 2.043, 6.021], [2.584, 10.342, 9.613], [7.745, 6.018, 7.248], [5.545, 2.094, 0.769], [7.85, 5.346, 2.41], [2.356, 2.26, 5.061], [2.21, 4.968, 4.702], [2.949, 8.654, 7.488], [9.509, 10.16, 3.305], [8.797, 0.865, 6.557], [10.137, 5.887, 7.53], [7.636, 8.835, 8.169], [3.477, 0.353, 5.904], [3.685, 2.608, 7.69], [10.519, 0.299, 9.335]], "Zr": [[6.268, 8.538, 9.807], [3.194, 5.998, 0.827], [0.989, 3.388, 4.168], [0.839, 6.197, 5.668], [6.013, 6.541, 6.409], [10.081, 1.703, 7.868], [0.566, 3.877, 1.092], [1.325, 0.676, 0.578], [4.034, 5.476, 4.119], [0.668, 8.559, 2.634], [3.889, 9.01, 5.605], [7.057, 10.339, 6.933]]}}, "structure_relaxed_by_dft": {"cubic_cell_side_angstrom": 10.55, "positions_angstrom": {"Al": [[7.052, 8.596, 4.503], [5.2, 3.134, 6.986], [2.494, 3.931, 8.49], [8.906, 4.744, 6.538], [8.124, 5.722, 4.087], [8.563, 6.418, 1.106], [2.396, 1.574, 6.76], [8.983, 0.148, 10.357], [7.689, 3.012, 9.039], [6.53, 3.074, 4.606], [8.55, 9.389, 1.928]], "Hf": [[1.185, 9.377, 8.26], [9.323, 1.69, 2.737], [6.125, 0.583, 2.169], [6.69, 3.768, 1.731], [8.978, 7.711, 7.18], [10.147, 10.224, 5.351], [2.709, 0.642, 3.787], [3.866, 8.605, 1.771], [3.422, 6.839, 8.047], [3.7, 2.883, 1.774], [5.892, 5.347, 9.607], [4.429, 0.741, 9.872], [0.429, 6.19, 9.259]], "N": [[2.468, 4.55, 2.179], [8.408, 9.046, 5.648], [5.481, 6.96, 8.272], [7.325, 2.266, 3.108], [1.757, 2.024, 2.387], [5.156, 9.957, 0.668], [5.812, 8.902, 5.859], [0.924, 0.368, 6.923], [4.17, 6.768, 2.639]], "O": [[5.285, 3.892, 3.368], [4.443, 1.423, 3.006], [7.733, 4.303, 5.103], [9.998, 3.721, 2.813], [7.528, 4.035, 10.462], [2.999, 2.158, 0.029], [5.002, 4.634, 0.848], [6.791, 6.842, 4.397], [4.593, 7.413, 0.094], [0.344, 8.299, 6.508], [0.921, 7.141, 3.948], [5.603, 10.455, 8.521], [2.103, 7.232, 9.527], [8.233, 1.358, 9.224], [1.972, 5.477, 7.535], [10.32, 9.937, 1.05], [8.109, 0.648, 1.366], [3.853, 5.04, 9.194], [7.213, 6.695, 10.512], [9.213, 7.724, 2.129], [10.436, 4.223, 5.686], [5.13, 4.584, 5.947], [6.972, 9.388, 2.926], [1.294, 2.745, 7.883], [10.278, 1.665, 4.517], [1.539, 4.53, 9.982], [4.104, 9.505, 3.586], [2.302, 10.025, 1.908], [1.358, 9.735, 4.274], [10.263, 2.114, 0.712], [2.027, 7.587, 1.426], [7.985, 9.195, 0.15], [3.848, 6.838, 5.838], [10.005, 5.619, 0.43], [8.868, 3.472, 7.825], [10.194, 8.071, 8.926], [6.131, 3.599, 8.421], [9.278, 6.363, 5.252], [6.119, 2.004, 5.982], [2.595, 10.373, 9.606], [7.68, 5.997, 7.241], [5.577, 2.084, 0.768], [7.859, 5.343, 2.371], [2.367, 2.259, 5.098], [2.146, 4.964, 4.847], [2.929, 8.697, 7.447], [9.486, 10.155, 3.333], [8.803, 0.816, 6.588], [10.049, 5.885, 7.549], [7.629, 8.881, 8.181], [3.47, 0.335, 5.873], [3.682, 2.592, 7.703], [10.519, 0.283, 9.35]], "Zr": [[6.282, 8.549, 9.796], [3.195, 5.97, 0.756], [0.974, 3.381, 4.25], [0.775, 6.204, 5.708], [5.962, 6.478, 6.321], [10.078, 1.702, 7.883], [0.654, 3.869, 1.19], [1.356, 0.703, 0.587], [3.905, 5.403, 3.998], [0.686, 8.55, 2.622], [3.85, 8.974, 5.554], [7.014, 10.339, 6.891]]}}, "run_times": ["melt and quench on the learned potential PET-MAD-S 1.6 (with VASP's single points, to correct its pressure), 6 runs (98 to 103 atoms): 4,944 to 9,598 s each on 4 vCPUs (AMD EPYC).", "r²SCAN+rVV10 relaxation in VASP, 6 runs (98 to 103 atoms): 290 to 956 s each on 16 vCPUs (AMD EPYC).", "r²SCAN response to a field in VASP, 4 runs (98 atoms): 1,344 to 1,897 s each on 16 vCPUs (AMD EPYC, Intel Xeon).", "r²SCAN+rVV10 force constants in VASP, 4 runs (98 atoms): 437 to 934 s each on 16 vCPUs (AMD EPYC, Intel Xeon).", "r²SCAN+rVV10 elastic constants in VASP, 6 runs (98 to 103 atoms): 635 to 1,197 s each on 16 vCPUs (AMD EPYC, Intel Xeon).", "HSE06 levels in VASP, 4 runs (98 atoms): 138 to 516 s each on 16 vCPUs (AMD EPYC, Intel Xeon).", "r²SCAN optical spectrum in VASP, 4 runs (98 atoms): 402 to 722 s each on 16 vCPUs (AMD EPYC, Intel Xeon)."]}